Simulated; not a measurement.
{"formula": "MoSe2", "space_group": "P6_3/mmc", "property": "electronic permittivity and Born charges", "method": {"name": "HSE06 perturbation theory, with the ions held, on the structure from r²SCAN+rVV10", "program": "dft", "known_error": "In our tests of HSE06 on 19 crystals without moments, the electronic permittivity was typically 2% from the measured one, and at worst 35% too low."}, "notes": ["The indices and the reflectance, at normal incidence, hold well below the gap and above the vibrations, and the polarisability is by Clausius and Mossotti's relation. A single permittivity is a mean over directions, and the single index and the reflectance follow from the mean electronic permittivity. The principal indices are listed lowest first, and the birefringence is their spread.", "Tensors have x along a and y in the plane of a and b, and a Born tensor is that of the atom at its site's listed position, with a row for each direction of the field.", "The structure's stability wasn't tested in HSE06.", "The remaining notes are on the crystal's structure and ground state.", "A real form can lie above another if it is made at high pressure or temperature. DFT can also misrank two forms, as r²SCAN puts rutile above anatase, and hcp Co above bcc."], "caution": "Some of these results are doubtful; see the notes after them.", "values": {"electronic_permittivity": 12.5, "refractive_index": 3.53, "principal_refractive_indices": [2.485, 3.948, 3.948], "birefringence": 1.463, "reflectance_below_the_gap": 0.312, "electronic_polarisability_Å3_per_formula_unit": 11.9, "electronic_permittivity_tensor": [[15.6, 0, 0], [0, 15.6, 0], [0, 0, 6.18]], "born_charges_e": [{"site": "Mo", "mean": -1.43, "tensor": [[-1.8, 0, 0], [0, -1.8, 0], [0, 0, -0.68]]}, {"site": "Se", "mean": 0.71, "tensor": [[0.9, 0, 0], [0, 0.9, 0], [0, 0, 0.34]]}]}, "measured": ["Measured: electronic permittivity 17.1 (2H, in the basal plane, infrared reflectivity).", "Measured: refractive index 4.83 (2H, at 750 nm, Kramers-Kronig reflectivity).", "Measured: refractive index 4.93 (2H, at 590 nm, Kramers-Kronig reflectivity).", "Measured: refractive index 4.22.", "Measured: size of the birefringence 1.44 (layered, uniaxial, at 1550 nm, optically negative, spectroscopic ellipsometry)."], "structure": {"cell": {"a": 3.309, "c": 13.226}, "sites": [["Mo", "2b", 0, 0, 0.25], ["Se", "4f", "1/3", "2/3", 0.1248]], "relaxed_in": "r²SCAN+rVV10", "starting_structure": "a calculated one from the Materials Project"}, "ground_state": {"method": "r²SCAN+rVV10", "program": "dft", "energy_above_hull_meV_per_atom": 6, "magnetic_order": "none"}, "notes_on_the_results": {"notes": ["Where the gap without exact exchange is narrow or closed, as it is here, HSE06's electronic permittivity can be far off.", "The remaining notes are on the crystal's structure and ground state.", "The crystal lies 6 meV per atom above another structure of this formula, one from the Materials Project in space group R3m.", "At its size, the gap in r²SCAN+rVV10 is typically 20 to 40% too narrow, by our tests, and can be under half the real one."]}, "run_times": {"this_property": ["HSE06 single point (6 atoms, 54 k-points): 10 s on 16 vCPUs (AMD EPYC).", "HSE06 DFPT permittivity and Born charges with their ground state (6 atoms, 54 k-points, 960-point k-mesh for the field's response in a reduced basis, 16-point k-mesh for the exact exchange in that response): 11 min on 32 vCPUs (AMD EPYC).", "Together these used 6.1 vCPU-hours."]}}